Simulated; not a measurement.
{"material": "amorphous Si₄₀Ge₂₈Se₁₉Te₁₃", "family": "selector and phase-change alloys", "design": {"base": "Si", "second": "Se", "second_percent": 19, "third": "Te", "third_percent": 13, "fourth": "Ge", "fourth_percent": 28}, "nominal_atomic_percent": {"Ge": 28.0, "Se": 19.0, "Si": 40.0, "Te": 13.0}, "method": "One cell of this glass, which learned potentials quenched from the melt and DFT then relaxed. One cell's values scatter about the glass's. The melts were cooled under a load, which was chosen to bring six trial glasses near their measured densities. So fast a quench leaves more disorder than a real glass has, and the composition may really crystallise or unmix. VASP then calculated the cells in r²SCAN+rVV10 at one k-point, without spin. A cell counts as relaxed if no force is over 0.15 eV/Å. A learned potential proposes how the ions follow a strain or a field, and directions in which it slides are pinned. That can leave one cell's modulus a fifth too high. The moduli are Voigt's averages, an upper bound. Neighbours are counted within 0.4 Å of the sum of their covalent radii but not across four-membered rings, and their means are over the atoms. The mean bond length averages each kind of bond's median. The formation energy is from the elements' crystals and molecules, whose runs had their own cutoff and k-meshes, with no correction. The electrons' responses are plain r²SCAN's. The spectrum is of independent electrons on a finer mesh, with the empty bands raised by HSE06's shift. Tauc's line is fitted where α is 100,000 to 400,000 per cm. The index is at 1550 nm, from that spectrum alone. The index leaves out the defects' absorption, below the Tauc gap or under 0.25 eV in r²SCAN. A nearly gapless cell's index can be a fifth from the others'.", "check_against_measurements": {"summary": "Against measurements on chalcogenide films and glasses, this method's mean error, and its root-mean-square error in a change, were: density 3% low and 4% (32 cases, and 1 with no value); Young's modulus 14% low and 20% (32 cases); index 7% high and 11% (18 cases); dielectric constant κ 4% high and 24% (8 cases, and 2 with no value); Tauc gap 22% low and 29% (27 cases). Over amorphous materials of all sorts, they were 1% high and 2% for 50 bond lengths, and 1% high and 13% for 53 coordination numbers. Between like materials the Tauc gap did no better than predicting no change. There were too few cases to judge dielectric constant κ. No formation energy or thermal conductivity was compared.", "properties": {"density": {"bar": "met", "least_change_taken_as_resolved": "10%"}, "Young's modulus": {"bar": "missed, with an error in a change of 20%, against a bar of 13% and 44% for predicting no change", "least_change_taken_as_resolved": "22%"}, "refractive index": {"bar": "missed, with an error in a change of 11%, against a bar of 3.5% and 22% for predicting no change", "least_change_taken_as_resolved": "13%"}, "mean bond length": {"bar": "missed, with an error in a change of 2.7% among films, against a bar of 2% and 22% for predicting no change", "least_change_taken_as_resolved": "4%"}, "mean coordination number": {"bar": "missed, with an error in a change of 13% (15% among films), against a bar of 10% and 69% for predicting no change", "least_change_taken_as_resolved": "17%"}}, "failed": {"Tauc gap, between like materials": "an error in a change of 29%, against a bar of 9% and 24% for predicting no change"}}, "doubts": ["Its gap in r²SCAN is under 0.25 eV on the spectrum's finer mesh, and defect levels often inflate such a cell's ε∞, which here is 12.3."], "atoms_in_the_cell": {"Ge": 28, "Se": 19, "Si": 40, "Te": 13}, "density_g_per_cm3": 4.153, "youngs_modulus_gpa": 59.186, "mean_coordination": 3.36, "mean_bond_length_angstrom": 2.428, "formation_energy_ev_per_atom": 0.019, "static_dielectric_constant": 15.091, "refractive_index": 3.823, "tauc_gap_ev": 0.793, "bulk_modulus_gpa": 39.52, "shear_modulus_gpa": 23.667, "electronic_dielectric_constant": 12.29, "hse06_gap_between_levels_at_gamma_ev": 0.763, "failures": [], "structure_from_the_learned_potential": {"cubic_cell_side_angstrom": 13.657, "positions_angstrom": {"Ge": [[5.071, 10.264, 12.477], [5.547, 8.745, 2.432], [0.476, 0.021, 7.25], [5.837, 8.345, 11.059], [8.038, 8.622, 9.527], [4.038, 1.818, 8.689], [3.978, 6.66, 11.37], [6.466, 1.026, 8.813], [11.41, 11.041, 5.588], [3.855, 9.201, 0.709], [13.534, 6.603, 4.537], [9.299, 12.878, 10.409], [12.008, 10.373, 9.418], [8.476, 13.139, 6.625], [11.144, 11.808, 13.641], [12.67, 11.636, 3.533], [0.955, 11.168, 7.049], [11.731, 7.089, 10.609], [3.232, 2.933, 10.761], [10.265, 9.074, 10.524], [11.742, 10.222, 1.745], [7.24, 12.981, 0.567], [2.226, 1.799, 6.967], [9.658, 0.014, 0.826], [3.095, 6.958, 0.008], [9.489, 10.941, 11.983], [8.082, 1.512, 10.848], [2.58, 11.043, 5.144]], "Se": [[7.944, 3.681, 2.416], [8.325, 6.27, 8.821], [4.817, 9.619, 4.606], [9.931, 0.667, 3.238], [2.233, 7.668, 6.491], [0.907, 3.545, 10.343], [13.156, 0.398, 9.439], [7.348, 1.56, 6.614], [7.096, 4.317, 11.825], [1.622, 4.922, 4.672], [4.212, 12.729, 5.811], [2.468, 2.032, 12.828], [1.044, 8.444, 3.564], [7.778, 11.985, 4.666], [5.402, 5.904, 5.151], [10.571, 5.486, 11.987], [6.258, 1.094, 12.895], [13.103, 5.256, 0.876], [9.874, 3.057, 9.4]], "Si": [[7.355, 10.84, 13.201], [10.109, 2.879, 2.421], [1.035, 3.899, 6.647], [0.363, 10.062, 10.861], [0.135, 8.887, 1.487], [4.022, 0.459, 13.279], [10.194, 7.101, 5.472], [12.273, 0.337, 3.64], [11.363, 12.657, 9.099], [1.895, 10.599, 9.149], [9.669, 9.33, 2.599], [11.036, 4.182, 7.699], [12.014, 5.867, 2.854], [12.302, 6.018, 8.471], [1.784, 10.463, 1.087], [5.01, 4.62, 10.746], [10.839, 12.992, 6.854], [1.234, 11.423, 12.646], [12.309, 0.846, 5.911], [7.986, 5.984, 2.291], [3.21, 0.951, 4.984], [1.392, 11.694, 3.107], [8.934, 4.905, 10.496], [12.635, 9.73, 7.133], [3.964, 0.589, 1.958], [9.987, 7.073, 3.112], [7.663, 9.356, 1.348], [2.008, 6.847, 9.962], [11.361, 3.963, 4.132], [5.741, 6.414, 2.904], [12.474, 3.151, 6.151], [12.327, 7.411, 6.537], [0.884, 5.16, 8.698], [3.47, 12.096, 12.109], [1.962, 0.282, 3.117], [9.334, 10.317, 4.707], [2.74, 8.534, 8.562], [4.448, 7.787, 5.963], [0.297, 7.712, 11.394], [0.639, 7.121, 0.035]], "Te": [[5.216, 8.822, 8.208], [4.09, 5.083, 1.511], [3.561, 12.449, 9.607], [5.172, 4.252, 8.266], [10.528, 2.356, 13.605], [5.392, 12.228, 2.305], [13.209, 13.293, 13.01], [4.821, 2.346, 3.604], [8.332, 8.593, 6.246], [0.143, 1.945, 2.435], [9.356, 4.704, 5.789], [7.352, 11.995, 8.74], [7.686, 7.2, 0.008]]}}, "structure_relaxed_by_dft": {"cubic_cell_side_angstrom": 13.618, "positions_angstrom": {"Ge": [[4.996, 10.188, 12.433], [5.6, 8.634, 2.4], [0.377, 0.074, 7.267], [5.699, 8.344, 10.843], [8.009, 8.63, 9.417], [3.881, 1.609, 8.661], [3.913, 6.622, 11.338], [6.428, 1.734, 8.786], [11.343, 11.101, 5.596], [3.818, 9.148, 0.765], [13.542, 6.589, 4.542], [9.347, 12.731, 10.455], [11.965, 10.342, 9.405], [8.352, 13.228, 6.673], [11.077, 11.678, 0.026], [12.653, 11.631, 3.552], [0.886, 11.272, 6.956], [11.669, 7.033, 10.607], [3.142, 2.874, 10.669], [10.219, 8.999, 10.464], [11.73, 10.151, 1.802], [7.183, 12.876, 0.601], [2.143, 1.787, 6.934], [9.59, 13.501, 0.869], [3.05, 6.902, 0.023], [9.463, 10.789, 11.973], [8.419, 1.332, 11.12], [2.652, 10.828, 5.244]], "Se": [[8.238, 3.68, 2.228], [8.144, 6.224, 8.779], [5.226, 9.512, 4.595], [9.973, 0.855, 3.131], [2.456, 7.485, 6.447], [0.839, 3.671, 10.461], [13.061, 0.513, 9.475], [7.133, 1.619, 6.409], [7.001, 4.183, 11.762], [1.62, 4.864, 4.686], [4.217, 12.696, 5.827], [2.475, 2.032, 12.816], [1.155, 8.368, 3.54], [7.772, 12.075, 4.64], [5.592, 5.808, 5.111], [10.551, 5.211, 11.787], [6.262, 1.072, 12.904], [12.912, 5.266, 0.857], [9.559, 2.921, 9.139]], "Si": [[7.297, 10.775, 13.129], [10.533, 3.016, 2.201], [0.991, 3.888, 6.674], [0.372, 10.046, 10.887], [0.149, 8.827, 1.523], [4.03, 0.446, 13.244], [10.159, 7.142, 5.536], [12.219, 0.369, 3.616], [11.347, 12.655, 9.096], [1.773, 10.658, 9.073], [9.609, 9.341, 2.625], [10.964, 4.182, 7.732], [11.946, 5.869, 2.92], [12.249, 6.018, 8.474], [1.763, 10.462, 1.178], [4.927, 4.551, 10.727], [10.735, 13.063, 6.868], [1.211, 11.393, 12.682], [12.225, 0.907, 5.887], [8.086, 5.933, 2.218], [3.195, 0.918, 4.981], [1.418, 11.65, 3.247], [8.788, 4.782, 10.362], [12.585, 9.753, 7.129], [3.947, 0.577, 1.957], [9.952, 7.105, 3.188], [7.675, 9.282, 1.279], [1.977, 6.876, 9.913], [11.257, 3.977, 4.235], [5.826, 6.303, 2.844], [12.407, 3.202, 6.179], [12.33, 7.422, 6.527], [0.858, 5.168, 8.705], [3.447, 12.051, 12.101], [1.936, 0.276, 3.11], [9.273, 10.385, 4.703], [2.652, 8.58, 8.477], [4.667, 7.726, 5.905], [0.279, 7.692, 11.386], [0.598, 7.065, 0.055]], "Te": [[5.113, 9.065, 8.194], [4.142, 5.004, 1.461], [3.591, 12.394, 9.582], [5.067, 4.243, 8.221], [10.258, 1.913, 13.052], [5.328, 12.151, 2.325], [13.061, 13.231, 12.917], [4.821, 2.345, 3.57], [8.399, 8.706, 6.408], [0.139, 1.974, 2.435], [9.28, 4.779, 5.867], [7.382, 12.072, 8.8], [8.006, 7.167, 13.56]]}}, "run_times": ["melt and quench on a learned NEP in LAMMPS, and an anneal on PET-MAD-S 1.6, 6 runs (100 atoms): 1,422 to 1,486 s each on 4 vCPUs (AMD EPYC).", "r²SCAN+rVV10 relaxation in VASP, 6 runs (100 atoms): 368 to 900 s each on 16 vCPUs (AMD EPYC, Intel Xeon).", "r²SCAN response to a field in VASP, 3 runs (100 atoms): 1,735 to 2,251 s each on 16 vCPUs (AMD EPYC, Intel Xeon).", "r²SCAN+rVV10 force constants in VASP, 3 runs (100 atoms): 633 to 1,110 s each on 16 vCPUs (AMD EPYC).", "r²SCAN+rVV10 elastic constants in VASP, 6 runs (100 atoms): 545 to 861 s each on 16 vCPUs (AMD EPYC, Intel Xeon).", "HSE06 levels in VASP, 4 runs (100 atoms): 94 to 153 s each on 16 vCPUs (AMD EPYC, Intel Xeon).", "r²SCAN optical spectrum in VASP, 4 runs (100 atoms): 311 to 967 s each on 16 vCPUs (AMD EPYC, Intel Xeon).", "r²SCAN response to a field in VASP, with no result: 55 s on 16 vCPUs (Intel Xeon)."]}